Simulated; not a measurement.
{"step": "Al(CH3CH(CH2)CH3)F2* → Al(CH3CH(CH2)CH3)F* + F*", "abbreviations": {"CH3CH(CH2)CH3": "isobutyl, C4H9"}, "face": "NiAl(100)", "about": "Part of a network of reactions for the thermal atomic layer deposition of NiAl on itself. The slab was cut from the crystal at rev-vdW-DF2's lattice (a = 2.881 Å), and is 8.6 Å thick, with its lowest 57% of atoms held and Al outermost. In rev-vdW-DF2 its surface energy is 26% above that of the lowest face that was tried, (110), at chemical potentials midway between those of the film's equilibria with its two neighbouring solids. In rev-vdW-DF2's tests of this slab with Cl, CO and an adatom, a finer k-mesh than the energies' moved an energy of adsorption by up to 0.02 eV (1.4%), a wider cell (where the site was the same) by 0.007 eV (0.4%), and more held layers by 0.03 eV (1.9%), where the percentages are of those energies' mean size.", "method": "Plane-wave PAW DFT in our DFT code. rev-vdW-DF2 made the structures and vibrations, from starts that learned potentials proposed, and r²SCAN+rVV10, optB88-vdW and RPBE are single points on those structures. optB88-vdW is close kin to rev-vdW-DF2, so their agreement shows little, and RPBE has no dispersion, so it binds large fragments too weakly. A star marks what is adsorbed. Each fragment is alone in its cell on a clean face, where a film that grows is crowded and rough. Energies are electronic, with no zero-point energy unless they say so. The slab is Al48Ni36, with its lowest 48 atoms held, in a cell of 1.00 nm² by 30 Å, with a dipole correction. Its k-mesh is 2×2 shifted for structures and 3×3 shifted for energies, which are extrapolated from a Gaussian smearing of 0.2 eV. Each energy had a search for lower electronic states. rev-vdW-DF2's also tested for a magnet, and the other methods have spin only where it found one. Wavenumbers are with the slab held still, so by the reduced mass the stretch of a bond to one of its atoms is too low, by up to about half where that atom is much the lighter. Reactants and products are each at their lowest found, and apart, from runs that aren't among those timed here. Free molecules and solids were relaxed in rev-vdW-DF2 too, in cells and meshes of their own, and each method has one cutoff for them and the slab. Atoms count as bonded within 1.22 times the sum of their covalent radii plus 0.1 Å, and hollows of different stacking aren't told apart.", "search": "The learned potential PET-MAD began 18 scans and 40 guesses with the bonds half made, and refined the lowest, which it also tried at 24 other places. Another learned potential climbed from 32 copies of the lowest tops. DFT tried 3 of the lowest paths, and a lower one may exist. Moves between sites and conformers are taken to be faster than the step. One calculator jumped between all these structures, which is the likely cause of any warning on its trajectory's energy.", "known_errors": ["Against 15 barriers of small molecules on Ru, Rh, Ir and NiAl, derived from measurements (three are those of functionals that match molecular beams, one of them RPBE), the mean absolute error was 0.41 eV (46% of the mean size) in rev-vdW-DF2, 0.50 (55%) in r²SCAN+rVV10, 0.35 (39%) in optB88-vdW and 0.16 (18%) in RPBE. On average rev-vdW-DF2 put the 7 from the gas 0.56 eV (77%) too low, the 5 splittings on the surface 0.29 eV (31%) too low and the 3 recombinations 0.28 eV (22%) too high. In rev-vdW-DF2, 29 differences between them of over 0.2 eV (0.87 on average) were 58% off, and 86% had the right sign. So rev-vdW-DF2 missed our pass mark (0.2 eV and 25%, with differences under 50% off and 85% right in sign). RPBE met it. Trends between faces are barely tested. No measured case had a halogen, a precursor or a large ligand, or was on Mo or a silicide.", "In all 26 whole reactions that were checked against tabulated enthalpies (of metal halides, carbonyls and RuO₄), all four methods put the way from the gaseous precursor to the film too far uphill, by a mean 1.6 to 1.9 eV a molecule (47% to 57% of the mean size). Their spread doesn't show this error, and how it's shared among the steps is unknown.", "A random 162 steps were searched again on PET-MAD alone, about three times as hard and from another seed. In rev-vdW-DF2 its top was over 0.1 eV lower (about 14% of a typical barrier) in 24, and that much higher in 11. Only 10 of the lower ones were converged saddles that lead to the products, and those were at most 0.5 eV lower.", "As a test of the program alone, VASP made r²SCAN+rVV10 single points on the same structures for 1099 steps of smaller fragments without spin. Its barriers differed from our DFT code's by a mean 0.004 eV (0.6% of their mean size), and by at most 0.03."], "outcome": "The top is a saddle that was converged on DFT's forces, with a negative curvature along its mode. DFT relaxations from its two sides gave the structures before and after it. Those could stop at 0.05 eV/Å, so either may be a shelf and no true minimum.", "top_above_the_reactants_eV": {"rev-vdW-DF2": 0.41, "r²SCAN+rVV10": 0.54, "optB88-vdW": 0.39, "RPBE": 0.29, "range": "0.25 eV, 61% of their mean size (0.15 eV without RPBE)"}, "top_above_the_free_molecule_eV": {"rev-vdW-DF2": -2.23, "r²SCAN+rVV10": -2.46, "optB88-vdW": -2.37, "RPBE": -1.46, "range": "1.00 eV, 47% of their mean size (0.23 eV without RPBE)", "signs": "agree"}, "reaction_energy_eV": {"rev-vdW-DF2": 0.11, "r²SCAN+rVV10": 0.18, "optB88-vdW": 0.11, "RPBE": -0.04, "range": "0.22 eV, 200% of their mean size (0.07 eV without RPBE)", "signs": "differ, but only by RPBE's"}, "rates": {"about": "By transition-state theory, at kT/h over the highest in free energy of the top and the two sides, with no tunnelling, diffusion or count of equivalent paths. Where two fragments meet, a constant is per site, and is to be multiplied by both coverages. The adsorbate's atoms vibrate harmonically on a rigid slab, with imaginary modes and those under 50 cm⁻¹ raised to that, which understates the entropy of what is loosely bound.", "°C": [200, 300, 400], "forward": {"rev-vdW-DF2_zero_point_change_to_the_top_eV": -0.02, "rev-vdW-DF2_prefactor_over_the_top_at_300_°C_per_s": "1.0e+13", "log10_rate_constant_per_s": {"rev-vdW-DF2": [8.8, 9.6, 10.1], "r²SCAN+rVV10": [7.5, 8.5, 9.2], "optB88-vdW": [9.1, 9.8, 10.3], "RPBE": [10.1, 10.7, 11.0], "range": [2.6, 2.2, 1.8], "range_without_RPBE": [1.6, 1.3, 1.1]}}, "backward": {"rev-vdW-DF2_zero_point_change_to_the_top_eV": 0.0, "rev-vdW-DF2_prefactor_over_the_top_at_300_°C_per_s": "1.6e+12", "log10_rate_constant_per_s": {"rev-vdW-DF2": [9.0, 9.5, 9.9], "r²SCAN+rVV10": [8.4, 9.0, 9.5], "optB88-vdW": [9.2, 9.7, 10.1], "RPBE": [8.7, 9.3, 9.7], "range": [0.8, 0.7, 0.6], "range_without_RPBE": [0.8, 0.7, 0.6]}}, "from_the_gas": {"about": "Of an ideal gas that is trapped at every collision, and then either leaves or takes this step, on 15 sites a nm².", "collisions_per_site_and_s_at_10_Pa": [7300.0, 6600.0, 6100.0], "log10_chance_per_collision": {"rev-vdW-DF2": [0.0, 0.0, 0.0], "r²SCAN+rVV10": [0.0, 0.0, 0.0], "optB88-vdW": [0.0, 0.0, 0.0], "RPBE": [0.0, 0.0, 0.0], "range": [0.0, 0.0, 0.0], "range_without_RPBE": [0.0, 0.0, 0.0]}}}, "in_rev-vdW-DF2": {"apart": {"Al(CH3CH(CH2)CH3)F2*": "Al to 4 Al; F to 1 Al (×2)", "Al(CH3CH(CH2)CH3)F*": "Al to 4 Al; F to 1 Al", "F*": "F to 1 Al"}, "along_the_path": {"before": {"eV_against_the_top_on_the_structures_mesh": -0.39, "parting_Al1–F16_Å": 1.89, "bonded": "Al to 3 Al; F to 1 Al (×2)"}, "top": {"eV_against_the_top_on_the_structures_mesh": 0.0, "parting_Al1–F16_Å": 3.13, "bonded": "Al to 2 Al; F to 1 Al (×2)"}, "after": {"eV_against_the_top_on_the_structures_mesh": -0.2, "parting_Al1–F16_Å": 4.61, "bonded": "Al to 4 Al; F to 1 Al (×2)"}}, "at_the_top": {"bonds_to_the_slab_Å": {"Al1–Al(s)": [2.5, 3.08], "F15–Al(s)": [1.87], "F16–Al(s)": [1.71]}, "own_bonds_Å": {"Al1–C2": 1.97, "C2–C5": 1.54, "C5–C7": 1.53, "C5–C11": 1.53, "Al1–F15": 1.86}, "bader_charge_e": -1.57, "bader_charges_e": {"Al1": 1.03, "C2": -0.69, "C5": 0.09, "C7": 0.02, "C11": 0.01, "F15": -0.98, "F16": -0.92}, "work_function_eV": {"clean": 4.22, "with_it": 4.08}, "largest_move_of_a_slab_atom_Å": 0.15, "wavenumbers_cm-1": "50i 29 43 56 82 95 111 117 148 179 208 241 267 344 352 370 426 490 526 622 633 787 897 941 946 988 997 1155 1160 1176 1290 1313 1351 1366 1387 1424 1437 1441 1453 2881 2898 2906 2912 2951 2970 2976 3001 3006", "structure_Å": "Al1 0.00 0.00 2.31; C2 0.08 -0.11 4.27; H3 -0.92 -0.42 4.65; H4 0.23 0.93 4.63; C5 1.18 -1.04 4.81; H6 1.17 -0.99 5.91; C7 0.92 -2.49 4.41; H8 1.68 -3.17 4.83; H9 -0.07 -2.84 4.75; H10 0.96 -2.61 3.31; C11 2.57 -0.58 4.34; H12 2.76 0.47 4.60; H13 2.65 -0.67 3.24; H14 3.36 -1.21 4.77; F15 -1.37 1.18 1.87; F16 2.24 2.14 1.84; Al(s) -1.54 1.38 0.02; Al(s) 0.87 -0.31 -0.02; Al(s) 2.38 2.15 0.14"}}, "notes": ["No barrier was sought between the gas and its adsorbed state."], "run_times": ["a search for a fragment's poses with the learned potential PET-MAD (100 atoms): 643 s on 16 vCPUs (AMD EPYC).", "a search for a step's saddles with the learned potential PET-MAD (100 atoms): 1,243 s on 16 vCPUs (AMD EPYC).", "rev-vdW-DF2 search for a saddle and its ends in our DFT code, with the learned potential PET-MAD choosing the steps (100 atoms): 705 s on 16 vCPUs (AMD EPYC).", "rev-vdW-DF2 relaxation of a slab in our DFT code (84 atoms): 53 s on 16 vCPUs (Intel Xeon).", "rev-vdW-DF2 single point on a slab in our DFT code, with a search for lower electronic states, 3 runs (84 to 100 atoms): 39 to 576 s each on 16 vCPUs (AMD EPYC, Intel Xeon).", "r²SCAN+rVV10 single point on a slab in our DFT code, with a search for lower electronic states, 2 runs (84 to 100 atoms): 200 to 488 s each on 16 vCPUs (AMD EPYC, Intel Xeon).", "optB88-vdW single point on a slab in our DFT code, with a search for lower electronic states, 2 runs (84 to 100 atoms): 83 to 180 s each on 16 vCPUs (Intel Xeon).", "RPBE single point on a slab in our DFT code, with a search for lower electronic states, 2 runs (84 to 100 atoms): 40 to 54 s each on 16 vCPUs (AMD EPYC).", "searches for saddles and their ends with a learned potential, and not DFT (100 atoms): 17 s on one shared H100.", "rev-vdW-DF2 force constants of an adsorbate by finite differences in our DFT code, 3 runs (100 atoms): 489 to 935 s each on 16 vCPUs (AMD EPYC, Intel Xeon)."]}